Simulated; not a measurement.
{"series": "Cl (in place of Cu) paired with another guest in Cu", "what_changes": "the other guest", "about": "These values are gathered from the members' own records, and the series may have further members that aren't given here. A pair of members is compared in the methods that have both. The methods disagree on it if two put it in opposite orders, each by more than any stated margin, and it's otherwise too close to tell if one is within that margin. Signs are counted likewise. A percentage is null where the mean size is within the margin. Agreement between methods doesn't show that they're right.", "quantities": [{"quantity": "the greatest binding energy among the forms calculated, positive where the two attract, in eV", "methods_and_checks": ["Plane-wave PAW DFT in VASP 6.6.1, at 0 K and with no zero-point energy, in one periodic supercell of the ideal crystal. The learned potential PET-MAD proposed starts, and r²SCAN relaxed them. PBEsol and RPBE are single points on those structures, scaled to each one's own volume, and might themselves prefer others. All three share r²SCAN's corrections for a denser k-mesh and for elastic images. Against five measured pairs of substitutional metals in Cu and Ag, r²SCAN's mean error is 0.03 eV (29%), and it missed our mark on their differences, so close members may be out of order. It binds six measured pairs with interstitial guests in Nb and Ta 8 to 80% too weakly, which met our mark for two interstitials, and missed it for an interstitial with a substitutional guest. Compounds haven't been checked. In three tests in Al and Cu, a larger cell moved r²SCAN's values by 0.001 to 0.08 eV (2 to 60%)."], "members": [{"member": "Ag (in place of Cu)", "note": "r²SCAN's are 2.82 Å apart.", "r²SCAN": 0.117, "PBEsol": 0.082, "RPBE": 0.093}, {"member": "Al (in place of Cu)", "note": "r²SCAN's are 5.10 Å apart.", "r²SCAN": 0.009, "PBEsol": 0.013, "RPBE": 0.024}, {"member": "B (between the sites)", "note": "r²SCAN's are 3.39 Å apart. Its own record lists doubts.", "r²SCAN": 0.144, "PBEsol": 0.109, "RPBE": 0.129}, {"member": "C (between the sites)", "note": "r²SCAN's are 3.38 Å apart. Its own record lists doubts.", "r²SCAN": 0.23, "PBEsol": 0.184, "RPBE": 0.183}, {"member": "Cl (in place of Cu)", "note": "r²SCAN's are 2.91 Å apart. Its own record lists doubts.", "r²SCAN": 0.647, "PBEsol": 0.556, "RPBE": 0.55}, {"member": "Co (in place of Cu)", "note": "r²SCAN's are 2.37 Å apart. Its own record lists doubts.", "r²SCAN": 0.023, "PBEsol": 0.061, "RPBE": 0.035}, {"member": "F (in place of Cu)", "note": "r²SCAN's are 2.67 Å apart. Its own record lists doubts.", "r²SCAN": 0.825, "PBEsol": 0.718, "RPBE": 0.679}, {"member": "H (between the sites)", "note": "r²SCAN's are 2.46 Å apart.", "r²SCAN": 0.099, "PBEsol": 0.041, "RPBE": 0.077}, {"member": "Mg (in place of Cu)", "note": "r²SCAN's are 2.51 Å apart.", "r²SCAN": 0.232, "PBEsol": 0.216, "RPBE": 0.223}, {"member": "Mn (in place of Cu)", "note": "r²SCAN's are 2.45 Å apart.", "r²SCAN": 0.074, "PBEsol": 0.062, "RPBE": 0.069}, {"member": "Mo (in place of Cu)", "note": "r²SCAN's are 4.56 Å apart.", "r²SCAN": 0.103, "PBEsol": 0.114, "RPBE": 0.108}, {"member": "N (between the sites)", "note": "r²SCAN's are 3.25 Å apart.", "r²SCAN": 0.331, "PBEsol": 0.273, "RPBE": 0.262}, {"member": "Ni (in place of Cu)", "note": "r²SCAN's are 2.24 Å apart.", "r²SCAN": 0.026, "PBEsol": 0.027, "RPBE": 0.009}, {"member": "O (between the sites)", "note": "r²SCAN's are 2.57 Å apart.", "r²SCAN": 0.532, "PBEsol": 0.473, "RPBE": 0.444}, {"member": "P (in place of Cu)", "note": "r²SCAN's are 3.09 Å apart. Its own record lists doubts.", "r²SCAN": 0.219, "PBEsol": 0.162, "RPBE": 0.185}, {"member": "Ru (in place of Cu)", "note": "r²SCAN's are 4.49 Å apart. Its own record lists doubts.", "r²SCAN": 0.078, "PBEsol": 0.076, "RPBE": 0.07}, {"member": "S (in place of Cu)", "note": "r²SCAN's are 3.03 Å apart. Its own record lists doubts.", "r²SCAN": 0.494, "PBEsol": 0.412, "RPBE": 0.418}, {"member": "Si (in place of Cu)", "note": "r²SCAN's are 3.75 Å apart.", "r²SCAN": 0.078, "PBEsol": 0.057, "RPBE": 0.074}, {"member": "Ta (in place of Cu)", "note": "r²SCAN's are 4.96 Å apart. Its own record lists doubts.", "r²SCAN": 0.105, "PBEsol": 0.11, "RPBE": 0.129}, {"member": "Ti (in place of Cu)", "note": "r²SCAN's are 2.35 Å apart.", "r²SCAN": 0.242, "PBEsol": 0.243, "RPBE": 0.249}, {"member": "W (in place of Cu)", "note": "r²SCAN's are 4.55 Å apart.", "r²SCAN": 0.099, "PBEsol": 0.101, "RPBE": 0.106}, {"member": "Zn (in place of Cu)", "note": "r²SCAN's are 5.13 Å apart.", "r²SCAN": 0.007, "PBEsol": 0.01, "RPBE": 0.021}, {"member": "Zr (in place of Cu)", "note": "r²SCAN's are 2.56 Å apart.", "r²SCAN": 0.348, "PBEsol": 0.336, "RPBE": 0.306}], "agreement": {"margin": 0.02, "all methods": {"on_each_member's_sign": {"agree": 20, "disagree": 0, "too_close_to_tell": 3}, "on_each_pair's_order": {"agree": 213, "disagree": 2, "too_close_to_tell": 38}}, "PBEsol against r²SCAN": {"on_each_member's_sign": {"agree": 21, "disagree": 0, "too_close_to_tell": 2}, "on_each_pair's_order": {"agree": 215, "disagree": 2, "too_close_to_tell": 36}, "mean_difference": -0.0272, "mean_absolute_difference_as_percent_of_the_mean_size": 14.9, "mean_absolute_difference_in_changes_between_members_as_percent_of_their_mean_size": 18.3}, "RPBE against r²SCAN": {"on_each_member's_sign": {"agree": 20, "disagree": 0, "too_close_to_tell": 3}, "on_each_pair's_order": {"agree": 222, "disagree": 0, "too_close_to_tell": 31}, "mean_difference": -0.0269, "mean_absolute_difference_as_percent_of_the_mean_size": 15.5, "mean_absolute_difference_in_changes_between_members_as_percent_of_their_mean_size": 20.3}}}, {"quantity": "the binding energy of the closest form calculated (r²SCAN's lowest of any within 0.15 Å of the least distance), positive where the two attract, in eV", "methods_and_checks": ["Plane-wave PAW DFT in VASP 6.6.1, at 0 K and with no zero-point energy, in one periodic supercell of the ideal crystal. The learned potential PET-MAD proposed starts, and r²SCAN relaxed them. PBEsol and RPBE are single points on those structures, scaled to each one's own volume, and might themselves prefer others. All three share r²SCAN's corrections for a denser k-mesh and for elastic images. Against five measured pairs of substitutional metals in Cu and Ag, r²SCAN's mean error is 0.03 eV (29%), and it missed our mark on their differences, so close members may be out of order. It binds six measured pairs with interstitial guests in Nb and Ta 8 to 80% too weakly, which met our mark for two interstitials, and missed it for an interstitial with a substitutional guest. Compounds haven't been checked. In three tests in Al and Cu, a larger cell moved r²SCAN's values by 0.001 to 0.08 eV (2 to 60%)."], "members": [{"member": "Ag (in place of Cu)", "note": "r²SCAN's are 2.82 Å apart.", "r²SCAN": 0.117, "PBEsol": 0.082, "RPBE": 0.093}, {"member": "Al (in place of Cu)", "note": "r²SCAN's are 2.94 Å apart.", "r²SCAN": -0.127, "PBEsol": -0.091, "RPBE": -0.078}, {"member": "B (between the sites)", "note": "r²SCAN's are 1.95 Å apart. Its own record lists doubts.", "r²SCAN": -0.158, "PBEsol": -0.069, "RPBE": -0.243}, {"member": "C (between the sites)", "note": "r²SCAN's are 2.74 Å apart. Its own record lists doubts.", "r²SCAN": -0.288, "PBEsol": -0.364, "RPBE": -0.296}, {"member": "Cl (in place of Cu)", "note": "r²SCAN's are 2.91 Å apart. Its own record lists doubts.", "r²SCAN": 0.647, "PBEsol": 0.556, "RPBE": 0.55}, {"member": "Co (in place of Cu)", "note": "r²SCAN's are 2.37 Å apart. Its own record lists doubts.", "r²SCAN": 0.023, "PBEsol": 0.061, "RPBE": 0.035}, {"member": "F (in place of Cu)", "note": "r²SCAN's are 2.67 Å apart. Its own record lists doubts.", "r²SCAN": 0.825, "PBEsol": 0.718, "RPBE": 0.679}, {"member": "H (between the sites)", "note": "r²SCAN's are 2.46 Å apart.", "r²SCAN": 0.099, "PBEsol": 0.041, "RPBE": 0.077}, {"member": "Mg (in place of Cu)", "note": "r²SCAN's are 2.51 Å apart.", "r²SCAN": 0.232, "PBEsol": 0.216, "RPBE": 0.223}, {"member": "Mn (in place of Cu)", "note": "r²SCAN's are 2.45 Å apart.", "r²SCAN": 0.074, "PBEsol": 0.062, "RPBE": 0.069}, {"member": "Mo (in place of Cu)", "note": "r²SCAN's are 2.44 Å apart.", "r²SCAN": 0.077, "PBEsol": 0.114, "RPBE": 0.073}, {"member": "N (between the sites)", "note": "r²SCAN's are 2.69 Å apart.", "r²SCAN": 0.069, "PBEsol": 0.001, "RPBE": 0.04}, {"member": "Ni (in place of Cu)", "note": "r²SCAN's are 2.24 Å apart.", "r²SCAN": 0.026, "PBEsol": 0.027, "RPBE": -0.009}, {"member": "O (between the sites)", "note": "r²SCAN's are 2.57 Å apart.", "r²SCAN": 0.532, "PBEsol": 0.473, "RPBE": 0.444}, {"member": "P (in place of Cu)", "note": "r²SCAN's are 3.09 Å apart. Its own record lists doubts.", "r²SCAN": 0.219, "PBEsol": 0.162, "RPBE": 0.185}, {"member": "Ru (in place of Cu)", "note": "r²SCAN's are 2.38 Å apart. Its own record lists doubts.", "r²SCAN": -0.004, "PBEsol": 0.021, "RPBE": -0.029}, {"member": "S (in place of Cu)", "note": "r²SCAN's are 3.03 Å apart. Its own record lists doubts.", "r²SCAN": 0.494, "PBEsol": 0.412, "RPBE": 0.418}, {"member": "Si (in place of Cu)", "note": "r²SCAN's are 3.09 Å apart.", "r²SCAN": -0.054, "PBEsol": -0.062, "RPBE": -0.031}, {"member": "Ta (in place of Cu)", "note": "r²SCAN's are 2.48 Å apart. Its own record lists doubts.", "r²SCAN": 0.035, "PBEsol": 0.064, "RPBE": 0.039}, {"member": "Ti (in place of Cu)", "note": "r²SCAN's are 2.35 Å apart.", "r²SCAN": 0.242, "PBEsol": 0.243, "RPBE": 0.249}, {"member": "W (in place of Cu)", "note": "r²SCAN's are 2.47 Å apart.", "r²SCAN": -0.08, "PBEsol": -0.026, "RPBE": -0.071}, {"member": "Zn (in place of Cu)", "note": "r²SCAN's are 2.87 Å apart.", "r²SCAN": 0.003, "PBEsol": 0.002, "RPBE": 0.021}, {"member": "Zr (in place of Cu)", "note": "r²SCAN's are 2.56 Å apart.", "r²SCAN": 0.348, "PBEsol": 0.336, "RPBE": 0.306}], "agreement": {"margin": 0.02, "all methods": {"on_each_member's_sign": {"agree": 19, "disagree": 1, "too_close_to_tell": 3}, "on_each_pair's_order": {"agree": 218, "disagree": 10, "too_close_to_tell": 25}}, "PBEsol against r²SCAN": {"on_each_member's_sign": {"agree": 20, "disagree": 0, "too_close_to_tell": 3}, "on_each_pair's_order": {"agree": 222, "disagree": 9, "too_close_to_tell": 22}, "mean_difference": -0.0162, "mean_absolute_difference_as_percent_of_the_mean_size": 20.8, "mean_absolute_difference_in_changes_between_members_as_percent_of_their_mean_size": 20.4}, "RPBE against r²SCAN": {"on_each_member's_sign": {"agree": 20, "disagree": 0, "too_close_to_tell": 3}, "on_each_pair's_order": {"agree": 231, "disagree": 1, "too_close_to_tell": 21}, "mean_difference": -0.0264, "mean_absolute_difference_as_percent_of_the_mean_size": 17.8, "mean_absolute_difference_in_changes_between_members_as_percent_of_their_mean_size": 17.1}}}]}